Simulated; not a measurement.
{"formula": "Rb8I4Br3", "space_group": "C2/m", "property": "magnetic ground state among collinear orders", "method": {"name": "r²SCAN+rVV10", "program": "dft", "known_error": "On insulators without a U in our tests, it told rightly whether a magnet has a net moment or is an antiferromagnet in 124 of 135, missed measured ordered moments by 0.4 μB on average, and gave an order to 9 of 22 that really have none. Its competing phases and elements may have used any of our builds. Put on one zero, their energies agreed within 0.13 meV per atom in nine of ten, but about one magnetic run in fifty ended in another state."}, "notes": ["The moments are spins alone, and a site's is that within a sphere whose radius is about 0.4 of its atom's shortest bond.", "A label such as Rb1 counts that element's sites, in the structure's order.", "The values leave out spin–orbit coupling."], "caution": "Some of these results are doubtful; see the notes after them.", "values": {"magnetic_order": "antiferromagnetic", "kind_of_order_is_decided_in_this_method": true, "net_moment_μB_per_formula_unit": 0.0, "site_moments_μB": {"Rb1": [0.02, -0.02], "Rb3": [0.02, -0.02], "Rb4": [0.01, -0.01], "Br2": [0.01, -0.01]}, "list_of_orders": [{"order": "the ground state's order (spins opposed in all of the Rb3–Rb4 pairs at 5.00 Å, none at 5.05 Å, none of the Rb1–Rb3 pairs at 5.13 Å, all of the Rb4–Rb4 pairs at 6.93 Å, all of the Rb3–Rb3 pairs at 6.95 Å, none of the Rb4–Rb4 pairs at 6.97 Å, none of the Rb3–Rb3 pairs at 6.97 Å and half of the Rb1–Rb1 pairs at 7.11 Å)", "energy_meV_per_magnetic_atom": -3.1}, {"order": "spins opposed in none of the Rb3–Rb4 pairs at 5.00 Å, none at 5.05 Å, half of the Rb1–Rb3 pairs at 5.13 Å, none of the Rb4–Rb4 pairs at 6.93 Å, none of the Rb3–Rb3 pairs at 6.95 Å, none of the Rb4–Rb4 pairs at 6.97 Å, none of the Rb3–Rb3 pairs at 6.97 Å and half of the Rb1–Rb1 pairs at 7.11 Å", "energy_meV_per_magnetic_atom": -2.9}, {"order": "spins opposed in none of the Rb3–Rb4 pairs at 5.00 Å, none at 5.05 Å, all of the Rb1–Rb3 pairs at 5.13 Å, none of the Rb4–Rb4 pairs at 6.93 Å, none of the Rb3–Rb3 pairs at 6.95 Å, none of the Rb4–Rb4 pairs at 6.97 Å, none of the Rb3–Rb3 pairs at 6.97 Å and all of the Rb1–Rb1 pairs at 7.11 Å", "energy_meV_per_magnetic_atom": -2.9}, {"order": "parallel spins", "energy_meV_per_magnetic_atom": 0}]}, "structure": {"cell": {"a": 14.227, "b": 14.221, "c": 10.05, "beta": 134.97}, "sites": [["Rb", "4g", 0, 0.2552, 0], ["Rb", "4h", 0, 0.256, 0.5], ["Rb", "4i", 0.2606, 0, 0.5098], ["Rb", "4i", 0.2615, 0, 0.0127], ["I", "2a", 0, 0, 0], ["I", "2c", 0, 0, 0.5], ["I", "4e", 0.25, 0.25, 0], ["Br", "2d", 0, 0.5, 0.5], ["Br", "4f", 0.25, 0.25, 0.5]], "relaxed_in": "r²SCAN+rVV10", "starting_structure": "a calculated one from the Alexandria database"}, "ground_state": {"method": "r²SCAN+rVV10", "program": "dft", "energy_above_hull_meV_per_atom": 34}, "notes_on_the_results": {"notes": ["By their coarse meshes of k-points, the list's energies can be several meV off.", "Spins are parallel out to 4.93 Å, and opposed in all of the Rb3–Rb4 pairs at 5.00 Å and in none at 5.05 Å. Each spin is spread over several atoms or lies between them. The spin density's absolute value adds up to 0.95 μB per formula unit, and the moments within atomic spheres, without their signs, to 0.11. The state that counts as parallel spins has a net moment of 1.00 μB per formula unit.", "This is the lowest state found from 21 collinear starts. The list's distances and energies, per magnetic atom, are from rougher runs with fewer k-points, on the structure relaxed from parallel spins. With the full k-points, and relaxed only where that promised a gain, this state lies 1.6 meV per magnetic atom below parallel spins. Relaxing this order promised next to no gain, so its structure is the one to which the parallel start relaxed. Most of the moment lies outside the spheres of the atoms that count as magnetic, so these energies aren't couplings between those atoms' spins. The list leaves out the starts that lost their opposed spins, or that were compared only on other k-points, and some higher states. On the structure relaxed from parallel spins, this order lies 1.6 meV per magnetic atom below them with the full k-points, and 1.6 below them with a finer mesh. The atoms that count as magnetic here are 3/4 of the Rb."]}}